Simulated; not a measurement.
{"formula": "TlAl(CO3)2", "space_group": "R-3", "property": "refractive index and optical absorption", "method": {"name": "r²SCAN by independent particles, moved to HSE06's gap, without excitons, local fields, phonons or spin–orbit coupling", "program": "dft", "known_error": "In our tests on 54 crystals with direct gaps over 1.2 eV, it missed the refractive index measured below the gap by 3% on average, while Abbe numbers were about a quarter too high, and absorption near the edge was often only half the measured."}, "notes": ["The onsets share the error of HSE06's gap. In our tests on 56 compounds of Tl, Pb or Bi, HSE06 without spin–orbit coupling missed the measured gap by 0.5 eV on average, and was usually too wide.", "Coordinates of k are in the reciprocal axes of the conventional cell.", "The remaining notes are on the crystal's structure and ground state.", "The gap in r²SCAN is typically 20 to 30% too narrow, by our tests.", "With spin–orbit coupling a gap in r²SCAN is usually too narrow, so it needn't be nearer the real one than the gap without."], "caution": "Some of these results are doubtful; see the notes after them.", "structure": {"cell": {"a": 4.698, "c": 19.049}, "sites": [["Tl", "3a", 0, 0, 0], ["Al", "3b", 0, 0, 0.5], ["C", "6c", 0, 0, 0.222], ["O", "18f", 0.0342, 0.4315, 0.8908]], "relaxed_in": "r²SCAN", "starting_structure": "a calculated one, made by putting other elements into a structure from the Materials Project or the Crystallography Open Database and relaxing it with the learned potential PET-OMat"}, "values": {"refractive_index_at_long_wavelengths": 1.77, "electronic_permittivity": 3.14, "refractive_index_at_589_nm": 1.8, "refractive_index_at_589_nm_by_polarisation": {"across c": 1.85, "along c": 1.69}, "birefringence_at_long_wavelengths": 0.148, "birefringence_at_589_nm": 0.161, "abbe_number": 38, "onset_of_direct_absorption_at_1_per_μm_eV": 5.54, "onset_above_band_gap_eV": 0.18, "onset_of_direct_absorption_at_10_per_μm_eV": 5.57, "direct_absorption_at_589_nm_per_μm": 0, "efficiency_of_an_ideal_solar_cell_0.5_μm_thick_by_direct_absorption_percent": 0.0}, "ground_state": {"method": "r²SCAN", "program": "dft", "energy_above_hull_meV_per_atom": 0, "magnetic_order": "none"}, "notes_on_the_results": {"notes": ["Every transition is moved up by 0.88 eV, which makes the least direct gap 5.54 eV, as in HSE06. The band gap in HSE06 is 5.36 eV, and without phonons nothing is absorbed between the two.", "The transition across r²SCAN's least direct gap, at a point near k = (0.43, 0.07, 1.07), is allowed: its Kane energy 2|p|²/m is 1.26 eV, as a mean over polarisations (1.9 across c and 0.00 along c).", "Some polarisation reaches 1 per μm at 5.54 eV, and at 5.80 eV all of them do, a spread of 0.26 eV. By axis, it is first reached at 5.54 eV across c and 5.80 eV along c.", "Up to 13 eV, the mean ε₂, smoothed by 0.1 eV, has peaks of 2.1 at 5.9 eV, 4.5 at 9.0 eV and 4.7 at 9.4 eV.", "Local fields, which are strong in a molecule or a molecular ion, would lower the index most along its bonds, and can halve the birefringence, though they hardly changed a carbonate's. If p, d or f levels of Tl form a band edge, spin–orbit coupling mixes them, which can shrink the spread between polarisations.", "Spin–orbit coupling, which is left out, narrows the least direct gap by 0.23 eV, and may move the onsets by as much."]}, "run_times": {"this_property": ["HSE06 single point with band energies (10 atoms, 49 k-points, bands at 4 k-points): 12 s on 16 vCPUs (AMD EPYC).", "r²SCAN single point with independent-particle optics (10 atoms, 196 k-points, 58 bands, k·p interpolation between the k-points): 21 s on 4 vCPUs (AMD EPYC).", "r²SCAN single point with independent-particle optics (10 atoms, 196 k-points, 1 k-point for the optics, 19 empty bands): 7 s on 4 vCPUs (AMD EPYC).", "Together these used 5.1 vCPU-minutes."]}}